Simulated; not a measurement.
{"formula": "BaFePu2N4", "space_group": "Cmcm", "property": "relaxed structure and formation energy", "method": {"name": "r²SCAN", "program": "dft", "known_error": "On compounds of Pa to Cm in our tests, with or without rVV10, it missed over 50 measured formation enthalpies by 0.07 to 0.08 eV per atom and 147 volumes by 2.2% on average."}, "notes": ["A learned potential took the relaxation's first steps, and DFT finished it. No distortion of lower symmetry was looked for, except any that an order of spins or orbitals brings, so the crystal may be unstable against one.", "The values with spin–orbit coupling rest on a further run, with no atom moved and the spins started along c. All the others leave it out. With Pa to Cm we haven't tested the coupling's effect on the formation energy against measurement, and it can differ much between functionals and between programs.", "The hull is built from a list of measured and predicted phases of these elements, in the same method. Most of those were relaxed by a learned potential and then loosely by DFT, which in a few left the potential's cell as it was.", "In our tests the cohesive energies of 22 transition metals missed by 0.4 eV per atom on average, and a compound carries its elements' errors in proportion.", "In our tests the cohesive energies of Th to Cm missed by up to 1 eV per atom.", "The density takes Pu's mass number as 244.", "The states at the Fermi level are averaged over about 0.1 eV.", "A label such as N1 counts that element's sites, in the structure's order.", "Our list of phases has no other structure of this formula, so none was compared.", "A partly filled 5f shell has several states in r²SCAN, and a calculation can end in one that is up to 0.1 eV per atom above the lowest, with another gap and another ranking of the magnetic orders. In our tests, r²SCAN's volumes for metals with moments on plutonium ran from 6% too small to 10% too large.", "The moments on plutonium are the spins alone, without the orbital moment, which opposes the spin and is usually as large or larger. The real moments on plutonium, and their order, may be quite different, and in many such metals they vanish.", "Plutonium has no stable isotope, so this crystal is radioactive.", "DFT can miss strong correlation in the 5f bands of plutonium, so the real states at the Fermi level may be quite different.", "r²SCAN can give a metal moments that are too large, or that the real one lacks, and can choose the wrong order."], "caution": "Some of these results are doubtful; see the notes after them.", "values": {"formation_energy_eV_per_atom": -1.133, "energy_above_hull_meV_per_atom": 0, "cohesive_energy_eV_per_atom": 5.18, "band_gap_eV": 0.0, "states_at_fermi_level_per_eV_per_atom": 0.5, "unenhanced_sommerfeld_coefficient_mJ_per_K2_per_mol_of_atoms": 1.19, "density_g_per_cm3": 9.82, "volume_Å3_per_atom": 15.59, "magnetic_order": "ferrimagnetic", "kind_of_order_is_decided_in_this_method": true, "net_moment_μB_per_formula_unit": 4.0, "formation_energy_with_spin_orbit_eV_per_atom": -1.171, "band_gap_with_spin_orbit_eV": 0.0, "states_at_fermi_level_with_spin_orbit_per_eV_per_atom": 0.59, "dimensions_of_bonding": 3, "is_polar": false, "nearest_neighbours_Å": {"Fe–N": 1.94, "Pu–N": 2.32, "Ba–N": 2.83}, "neighbours": {"Ba": "8 N (2 at 2.83, 4 at 3.05 and 2 at 3.15 Å)", "Fe": "4 N (2 at 1.94 and 2 at 2.03 Å) and 4 Pu at 2.96 Å [FeN₄ tetrahedron, angles 104 to 120°]", "Pu": "6 N at 2.32 to 2.45 Å, 2 Fe at 2.96 Å and 5 Pu (1 at 3.42, 2 at 3.53 and 2 at 3.56 Å) [PuN₆ octahedron, angles 82 to 101°]", "N1": "4 Pu at 2.45 Å and 2 Ba at 3.15 Å", "N2": "2 Fe at 2.03 Å (120° apart), 2 Pu at 2.38 Å and 2 Ba at 2.83 Å", "N3": "1 Fe at 1.94 Å, 3 Pu (1 at 2.32 and 2 at 2.37 Å) and 2 Ba at 3.05 Å"}, "shortest_distances_of_other_pairs_Å": {"Ba–Fe": 3.22, "Ba–Ba": 3.53, "Fe–Fe": 3.53, "Ba–Pu": 3.99}, "lowest_mixture_of_other_formulas": [{"formula": "FePu2N3", "space_group": "Immm", "share_of_atoms": 0.625, "formation_energy_eV_per_atom": -1.191, "structure_is_by_analogy": true}, {"formula": "BaPuN2", "space_group": "P6_3/mmc", "share_of_atoms": 0.167, "formation_energy_eV_per_atom": -1.197, "structure_is_by_analogy": true}, {"formula": "Ba3FeN3", "space_group": "P6_3/m", "share_of_atoms": 0.146, "formation_energy_eV_per_atom": -0.741, "structure_is_from": "the Materials Project"}, {"formula": "BaN2", "space_group": "C2/c", "share_of_atoms": 0.062, "formation_energy_eV_per_atom": -0.68, "structure_is_from": "the Materials Project"}], "energy_above_that_mixture_meV_per_atom": -39}, "structure": {"cell": {"a": 3.525, "b": 12.046, "c": 11.746}, "sites": [["Ba", "4c", 0, 0.0944, 0.25], ["Fe", "4c", 0, 0.827, 0.25], ["Pu", "8f", 0, 0.3676, 0.0522], ["N", "4a", 0, 0, 0], ["N", "4c", 0, 0.4107, 0.25], ["N", "8f", 0, 0.2529, 0.6067]], "relaxed_in": "r²SCAN", "before_relaxation": {"source": "a calculated one from the Alexandria database", "space_group": "Cmcm", "cell": {"a": 3.488, "b": 11.926, "c": 11.648}, "sites": [["Ba", "4c", 0, 0.0899, 0.25], ["Fe", "4c", 0, 0.8202, 0.25], ["Pu", "8f", 0, 0.3674, 0.0507], ["N", "4a", 0, 0, 0], ["N", "4c", 0, 0.3931, 0.25], ["N", "8f", 0, 0.2485, 0.6063]]}}, "notes_on_the_results": {"notes": ["Through its 8 N, Ba shares faces with 2 Ba, edges with 3 Fe and 10 Pu, and corners with 2 Ba, 2 Fe and 4 Pu. Through its 4 N, Fe shares edges with 3 Ba and 4 Pu, and corners with 2 Ba, 2 Fe (Fe–N–Fe 120°) and 2 Pu. Through its 6 N, Pu shares edges with 5 Ba, 2 Fe and 5 Pu, and corners with 2 Ba, 1 Fe and 3 Pu (Pu–N–Pu 155 to 180°).", "The formation energy is relative to bcc Ba, ferromagnetic bcc Fe, distorted δ-Pu (not its usual form, antiferromagnetic in r²SCAN, unlike the real metal) and N₂ molecules.", "The relaxed crystal is itself among the listed phases, one from Alexandria.", "Without a U, r²SCAN may turn an insulating nitride with moments into a metal: in our tests HSE06 opened a gap of over 0.3 eV in 12 of 40 such metals."]}, "run_times": {"relaxation_and_ground_state": ["The learned potential PET-OMat, first guess at the structure, which DFT may not use (16 atoms): 9 s on 4 vCPUs (Intel Xeon).", "r²SCAN single point, 2 runs (16 atoms, 48 k-points, spin-polarised): 87 s to 1.9 min each on 4 vCPUs (Intel Xeon).", "r²SCAN single point, 38 runs (spin-polarised): from 51 s (16 atoms, 192 k-points, light settings) to 12 min (32 atoms, 96 k-points, light settings) on 16 vCPUs, summing to 96 min.", "r²SCAN relaxation, 7 runs (spin-polarised): from 3.0 min (16 atoms, 80 k-points, 8 steps) to 11 min (32 atoms, 96 k-points, 8 steps) on 16 vCPUs (AMD EPYC), summing to 42 min.", "r²SCAN single point with band energies, 2 runs (16 atoms, 432 k-points, spin-polarised): 98 s (bands at 30 k-points) and 2.5 min (bands at 181 k-points) on 16 vCPUs (AMD EPYC).", "r²SCAN single point with density of states (16 atoms, 96 k-points, 768-point k-mesh for the density of states, spin-polarised): 1.9 min on 16 vCPUs (Intel Xeon).", "r²SCAN+SOC single point with density of states (16 atoms, 96 k-points, 768-point k-mesh for the density of states): 6.2 min on 16 vCPUs (AMD EPYC).", "Together these used 40 vCPU-hours."]}}